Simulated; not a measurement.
{"material": "Pd₃Sn with Au on 5 of 15 Pd sites", "family": "alloyed compounds of solder joints and wire bonds", "design": {"compound": "Pd3Sn", "pad_additive": "Au", "pad_percent": 30, "solder_additive": "none", "solder_percent": 30}, "formula": "Pd2AuSn", "started_from": "a measured structure of the plain compound (Shelton et al., The Canadian Mineralogist 19, 599, 1981; Crystallography Open Database 9004160)", "space_group_of_that_start": "Pm-3m", "method": "r²SCAN, at 0 K, with the cell and atoms relaxed and without spin–orbit coupling", "check_against_measurements": {"summary": "For plain compounds the change of volume passed its check against diffraction, where differences between two missed by 1.6 percentage points (root mean square, 106 crystals), or 2.1 for those of Fe and Co (19). So did an additive's effect on it in alloys without Fe or Co, missing by 0.8 in 10 series. The heat was compared with calorimetry on 52 crystals, and on 11 additions, whose effects it missed by 3.7 kJ for each mole of atoms, against a bar of 2.5, and the energy above rivals is unchecked.", "properties": {"change of volume": {"bar": "missed, with an error in an additive's effect of 1.01 percentage points in alloys with Fe or Co, the only ones that missed, against a bar of 1 and 1.7 for predicting no change", "least_change_taken_as_resolved": "2.2 percentage points"}, "heat of reaction": {"bar": "missed, with an error in a change of 11 kJ for each mole of atoms, against a bar of 8 and 27 for predicting no change", "least_change_taken_as_resolved": "11.1 kJ/mol of atoms"}}}, "warnings": "The compound is in the lowest of the ordered structures that were tried, which isn't always the one that is known, and it may form only when hot or under pressure. Most measured compounds of Cu, Ni, Fe and Co give out more heat than is calculated, so a positive heat needn't mean that one doesn't form. The rivals are the elements and a list of binary compounds, calculated in the same way, with no solid solutions or ternary compounds. Phonons aren't tested.", "volume_change_on_forming_from_the_solid_elements_percent": -10.21, "heat_of_formation_kJ_per_mole_of_atoms": -36.61, "energy_above_its_rivals_kJ_per_mole_of_atoms": 5.23, "rivals_lowest_mixture_by_shares_of_the_atoms": {"Au": 0.25, "Pd2Sn": 0.75}, "largest_move_of_an_atom_on_relaxing_angstrom": 0.0, "largest_strain_of_the_cells_shape_percent": 4.7, "passes_the_test_of_stability": false, "test_of_stability": "On relaxing, no atom moves by over 0.6 Å and the cell's shape strains by at most 12%. The crystal also lies at most 5 kJ for each mole of atoms above its rivals, or, if the compound without additives already lies above its own rivals, at most 5 kJ more than that.", "volume_cubic_angstrom_per_atom": 16.823, "density_g_per_cm3": 13.042, "structure_before_relaxing": {"cell_angstrom": [[4.0763, 0.0, 0.0], [0.0, 4.0763, 0.0], [0.0, 0.0, 4.0763]], "symbols": ["Pd", "Pd", "Au", "Sn"], "fractional_positions": [[0.0, 0.5, 0.5], [0.5, 0.0, 0.5], [0.5, 0.5, 0.0], [0.0, 0.0, 0.0]]}, "structure_after_relaxing": {"cell_angstrom": [[4.1671, -0.0, 0.0], [-0.0, 4.1671, 0.0], [-0.0, -0.0, 3.8752]], "symbols": ["Pd", "Pd", "Au", "Sn"], "fractional_positions": [[0.0, 0.5, 0.5], [0.5, -0.0, 0.5], [0.5, 0.5, 0.0], [-0.0, -0.0, 0.0]]}, "additives_sites": "One ordered arrangement, the lowest that the learned potential PET-MAD found on relaxing candidates. It also gave the starting volume.", "unused_percentage": "Where the design's additive is \"none\", nothing is added, and the percentage beside it has no effect.", "run_times": ["search of arrangements with the learned potential PET-MAD (20 atoms): 57 s on 16 vCPUs (Intel Xeon).", "r²SCAN relaxation of the cell, 2 runs (4 atoms): 32 to 82 s each on 4 vCPUs (AMD EPYC).", "r²SCAN bands in the DFT code (4 atoms): 14 s on 16 vCPUs (Intel Xeon)."]}